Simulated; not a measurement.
{"formula": "Mg3(BO3)2", "space_group": "Pnnm", "property": "point defect", "of": {"defect": "N on O's site", "site": ["O", "4g", 0.2508, 0.6793, 0]}, "method": {"name": "HSE06 supercell at one k-point, with the atoms held where r²SCAN left them after a search in PBEsol, and corrected for its size, with a higher spin's energy counted from its closed shell's by a second code", "program": "VASP 6.6.1, with our DFT code for the band gap and the permittivities, our DFT code for the energy of a higher spin against its closed shell, and pydefect 0.10.1 for the correction", "known_error": "Only two deep acceptors' levels were checked, which were 0.06 and 0.13 eV deeper than measured. None of those checks against measurement had a state whose energy was counted from its closed shell's by a second code, as one is here."}, "notes": ["Charges from +1 to −1 were calculated, in a supercell of 88 atoms whose images lie 10.0 Å apart. There, at one mean-value k-point, away from Γ, VASP relaxed nine defect structures with PBEsol, and then, with r²SCAN, the best at each charge that the defect held. A relaxation stops, often at its first step in the second functional, once it is predicted to gain under 4 meV more in the first or 8 meV in the second, and that gain is counted. One that runs out of steps may have up to 50 meV left. The size correction (after Kumagai and Oba) uses a static permittivity of 7.0 to 7.4 by axis. Of two sites it is on the one that is lowest at a charge of −1, by 0.65 eV in PBEsol. Its other charges were started only there, and on another site its levels may differ.", "The remaining notes are on the crystal's structure and ground state.", "The gap in r²SCAN is typically 20 to 30% too narrow, by our tests."], "caution": "Some of these results are doubtful; see the notes after them.", "structure": {"cell": {"a": 4.499, "b": 5.39, "c": 8.411}, "sites": [["Mg", "2a", 0, 0, 0], ["Mg", "4f", 0, 0.5, 0.1867], ["B", "4g", 0.4539, 0.2555, 0], ["O", "4g", 0.2508, 0.6793, 0], ["O", "8h", 0.2019, 0.7044, 0.3609]], "relaxed_in": "r²SCAN", "starting_structure": "a measured one from the Crystallography Open Database"}, "values": {"host_band_gap_eV": 7.27, "stable_charges": null, "transition_levels": [{"charges": "+1/0", "above_valence_band_eV": null, "below_conduction_band_eV": null}, {"charges": "0/-1", "above_valence_band_eV": 2.83, "below_conduction_band_eV": 4.44}]}, "ground_state": {"method": "r²SCAN", "program": "our DFT code", "energy_above_hull_meV_per_atom": 0, "magnetic_order": "none"}, "notes_on_the_results": {"notes": ["VASP then ran HSE06 on three of the defect's structures and on the perfect cell, with the atoms held. Those are the states that were stable in r²SCAN or might become so, and the hybrid hasn't tested any other charge. The valence-band top is the perfect cell's highest level, moved by r²SCAN's step from its k-point to the true top, and the gap of 7.3 eV is HSE06's by our DFT code.", "The level (0/−1) lies 2.83 eV above the valence-band top and 4.44 eV below the conduction-band bottom.", "At a charge of −1, it has 2 B at 1.42 to 1.69 Å and 3 Mg at 2.12 to 2.23 Å, where O had 1 B at 1.37 Å and 3 Mg at 2.06 to 2.16 Å, and lies 0.3 Å off the site. At a charge of 0, with one unpaired electron and 73% of the atoms' spin on one N, it has 2 B at 1.44 to 1.73 Å and 2 Mg at 2.28 Å, where O had 1 B at 1.37 Å and 3 Mg at 2.06 to 2.16 Å (of which 1 Mg is now 2.43 Å away), and lies 0.4 Å off the site. At a charge of +1, with two unpaired electrons and 70% of the atoms' spin on one N, it has 1 B at 1.48 Å and 2 Mg at 2.33 Å, where O had 1 B at 1.37 Å and 3 Mg at 2.06 to 2.16 Å (of which 1 Mg is now 2.32 Å away).", "Where a closed shell's last filled and first empty orbitals lay close in energy and were at least partly localised, our DFT code relaxed it in r²SCAN both without spin and as a triplet. For the charge of +1, where they lay 0.20 eV apart, the triplet was then relaxed in VASP too, and there it lies 0.63 eV lower than the closed shell, and so takes its place. Our DFT code then ran HSE06 on both spins, each held at its own structure in r²SCAN. The higher spin's energy is VASP's for the closed shell plus our DFT code's difference, and its atoms' spins are our DFT code's, by Hirshfeld's partition. In HSE06 the triplet at +1 is 0.99 eV lower than the closed shell, and takes its place. No state with opposed spins and no net moment was sought.", "Each charge's spin was chosen at a k-point that splits degenerate levels, and in PBEsol unless another came close there or a triplet was run as above, so a higher one may be the true one. Only the nearest neighbours are listed, so longer bonds may be left out.", "HSE06 often makes so wide a gap too narrow, by a few tenths of an eV or, in the widest, by over 2 eV, so levels may lie further from one edge or both than is given, and one just inside the true gap may be missed.", "With two or more holes, this defect may have a lower structure than the search found, since the atoms around it can then bond or move in more ways than were tried. So the values that this is likeliest to change aren't given, and the others are for the structures that were found."]}, "run_times": {"this_property": ["Our DFT code, r²SCAN single point (22 atoms, 48 k-points): 7 s on 4 vCPUs (AMD EPYC).", "Our DFT code, HSE06 single point with band energies (22 atoms, 32 k-points, bands at 1 k-point): 38 s on 16 vCPUs (AMD EPYC).", "Our DFT code, r²SCAN single point with band energies (22 atoms, 108 k-points, bands at 4 k-points): 11 s on 4 vCPUs (AMD EPYC).", "Our DFT code, r²SCAN DFPT Γ-point phonons, permittivity and Born charges with their ground state (22 atoms, 48 k-points, further k-points of its own for the field's response): 25 s on 16 vCPUs (AMD EPYC).", "pydefect, finite-size charge corrections, 14 runs: 2 to 3 s each on 4 vCPUs, summing to 37 s.", "Our DFT code, r²SCAN relaxation of a supercell's atoms, to compare its spins, 2 runs (88 atoms, 1 k-point): 4.4 min (2 steps) and 6.0 min (spin-polarised, 8 steps) on 4 vCPUs (Intel Xeon).", "Our DFT code, HSE06 single point of a supercell, to compare its spins, 2 runs (88 atoms, 1 k-point): 2.2 min and 3.8 min (spin-polarised) on 4 vCPUs (Intel Xeon).", "Its runs, timed or not, include those on the perfect crystal, and the semilocal search for the defect's structures."]}}